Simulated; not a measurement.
{"formula": "LaSnSbO6", "space_group": "P312", "property": "elastic stiffness", "method": {"name": "r²SCAN, from the stresses under strains of about 1% with the atoms relaxed, at 0 K", "program": "dft", "known_error": "In our tests of r²SCAN on semiconductors and insulators without moments, the bulk modulus was typically 6% from the measured one (167 crystals), and the shear modulus 4%, mostly too high (57)."}, "notes": ["The constants are the independent ones, in Voigt's notation, with x along a and y in the plane of a and b.", "The first three moduli are a polycrystal's, as Hill's means of Reuss's and Voigt's bounds, and they give the sound speeds and the Debye temperature. The hydrostatic bulk modulus is a single crystal's, in the limit of zero pressure. The minimum conductivity is Cahill's estimate of what vibrations alone would carry in the same solid fully disordered, at high temperature, and isn't the crystal's.", "An elastically stable crystal can still have unstable vibrations.", "The values leave out spin–orbit coupling.", "The remaining notes are on the crystal's structure and ground state.", "The gap in r²SCAN is typically 20 to 30% too narrow, by our tests."], "values": {"bulk_modulus_GPa": 140, "shear_modulus_GPa": 57.9, "young_modulus_GPa": 153, "poisson_ratio": 0.32, "elastically_stable": true, "elastic_constants_GPa": {"C11": 261, "C12": 129, "C13": 93.8, "C33": 162, "C44": 59.6, "C15": 21.3}, "density_g_per_cm3": 6.13, "hydrostatic_bulk_modulus_GPa": 134, "bulk_modulus_bounds_GPa": [134, 146], "shear_modulus_bounds_GPa": [54.5, 61.4], "universal_anisotropy_index": 0.72, "bulk_over_shear_modulus": 2.42, "young_moduli_along_x_y_z_GPa": [164, 164, 117], "linear_compressibilities_along_x_y_z_per_TPa": [1.49, 1.49, 4.45], "longitudinal_sound_speed_km_per_s": 5.96, "transverse_sound_speed_km_per_s": 3.07, "mean_sound_speed_km_per_s": 3.44, "debye_temperature_K": 422, "minimum_lattice_thermal_conductivity_W_per_m_K": 1.1}, "structure": {"cell": {"a": 5.343, "c": 5.206}, "sites": [["La", "1a", 0, 0, 0], ["Sn", "1d", "1/3", "2/3", 0.5], ["Sb", "1f", "2/3", "1/3", 0.5], ["O", "6l", 0.3731, 0.0105, 0.2858]], "relaxed_in": "r²SCAN", "starting_structure": "a calculated one, made by putting other elements into a structure from the Materials Project or the Crystallography Open Database and relaxing it with the learned potential PET-OMat"}, "ground_state": {"method": "r²SCAN", "program": "dft", "energy_above_hull_meV_per_atom": 0, "magnetic_order": "none"}, "run_times": {"this_property": ["r²SCAN relaxation in a fixed cell for the elastic constants, 4 runs (9 atoms, 150 k-points): from 13 s (3 steps) to 34 s (4 steps) on 4 vCPUs, summing to 83 s.", "r²SCAN relaxation in a fixed cell for the elastic constants (9 atoms, 150 k-points, 5 steps): 13 s on 16 vCPUs (AMD EPYC).", "Together these used 9.0 vCPU-minutes."]}}